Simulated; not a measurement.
{"formula": "Ti4Ni2O", "space_group": "Fd-3m", "property": "the elastic constants, and the bulk, shear and Young's moduli", "method": {"name": "small strains, starting from the crystal as relaxed in LAK", "program": "VASP 6.6.1", "run_in": "LAK", "as_run": ["VASP strained the relaxed crystal, in LAK."], "in_general": "The cell is strained slightly along each independent direction, its atoms are relaxed, and the elastic constants are read from the stresses, in the ground state's own method and magnetic order. The moduli are Hill's means for a dense polycrystal at 0 K. They say how a perfect crystal gives at first, and nothing of when it yields or breaks. Our DFT code, VASP or ABINIT gives the forces and stresses, and our own scripts fit the constants to them. Outside our DFT code they also relax the atoms, and they correct VASP's stress for its cutoff."}, "notes": ["VASP strained the relaxed crystal, in LAK."], "values": {"bulk_modulus_in_GPa": null, "shear_modulus_in_GPa": null, "Young's_modulus_in_GPa": null}, "structure": {"origin_choice": 2, "cell": {"a": 11.431}, "sites": [["Ti", "16c", 0, 0, 0], ["Ti", "48f", 0.4414, 0.125, 0.125], ["Ni", "32e", 0.2066, 0.2066, 0.2066], ["O", "16d", 0.5, 0.5, 0.5]], "relaxed_in": "LAK", "starting_structure": "a measured one from the Crystallography Open Database"}, "notes_on_the_results": {"notes": ["Stiffness: no result. A strained cell's calculation didn't finish."]}, "run_times": {"this_calculation": ["The learned potential PET-OMat, finite-difference Hessian to precondition DFT's relaxation (28 atoms): 10 s on 4 vCPUs (AMD EPYC).", "VASP, LAK relaxation in a fixed cell for the elastic constants, unfinished (28 atoms, 7×7×7 k-mesh, spin-polarised): 10 h on 32 vCPUs (AMD EPYC).", "Together these used 320 vCPU-hours."]}}